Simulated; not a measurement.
{"formula": "Mg2Si", "space_group": "Fm-3m", "property": "relaxed structure and ground state", "method": {"name": "PBE0", "program": "dft", "in_general": "The crystal is relaxed with density functional theory in a plane-wave PAW code, using PBE0, a hybrid functional with a quarter of exact exchange, with spin. DFT starts from a learned potential's guess (PET-MAD or PET-OMat) where that lies near the starting structure, and from the starting structure too where the guess goes far. A few collinear magnetic orders are tried wherever a moment survives, and the relaxation keeps the starting symmetry unless such an order lowers it. All this is at 0 K, for perfectly ordered crystals, without zero-point energy, spin–orbit coupling, a Hubbard U or long-range dispersion forces. Here r²SCAN relaxes each crystal first and searches its magnetic orders. PBE0 then relaxes it again on a coarser k-mesh, and its energy is corrected to the usual mesh by the change that r²SCAN shows between the two. In HSE06, where we tested it, that leaves an error of about 2 meV per atom in an insulator, and up to 20 in a metal. Where both functionals give a crystal no moments and a gap of over 0.15 eV, and r²SCAN shows that the coarser mesh displaces its structure, that is corrected in the same way."}, "structure": {"cell": {"a": 6.331}, "sites": [["Mg", "8c", 0.25, 0.25, 0.25], ["Si", "4a", 0, 0, 0]], "relaxed_in": "PBE0", "starting_structure": "a measured one from the Crystallography Open Database", "before_relaxation": {"space_group": "Fm-3m", "cell": {"a": 6.35}, "sites": [["Mg", "8c", 0.25, 0.25, 0.25], ["Si", "4a", 0, 0, 0]]}}, "values": {"volume_Å3_per_atom": 21.15, "density_g_per_cm3": 2.01, "formation_energy_eV_per_atom": -0.198, "band_gap_eV": 1.17, "least_direct_gap_eV": 3.18, "magnetic_order": "none"}, "measured": ["Measured at an unlisted temperature: a = 6.350 Å (Zeitschrift für Metallkunde 66, 605, 1975; COD 1537740). The relaxed volume is 0.9% smaller."], "notes_on_the_results": {"notes": ["Relaxed Mg₂Si: space group Fm-3m, 3 atoms in the primitive cell, 21.15 Å³ per atom, 2.01 g/cm³", "Neighbours: Mg has 4 Si at 2.74 Å and 6 Mg at 3.17 Å. Si has 8 Mg at 2.74 Å [cube].", "Formation energy: −0.198 eV per atom, from hcp Mg (space group P6_3/mmc) and Si (space group Fd-3m).", "Magnetism: no moments.", "r²SCAN had relaxed the crystal to 21.22 Å³ per atom.", "Band gap (PBE0): 1.17 eV, indirect, from Γ to X. The least direct gap is 3.18 eV, at Γ. On this structure r²SCAN's gap is 0.44 eV, and its least direct gap is 2.48 eV."]}, "run_times": {"this_calculation": ["r²SCAN single point, 4 runs (3 atoms): from 1 s (5×5×5 k-mesh) to 2 s (864 k-points) on 4 vCPUs, summing to 7 s.", "r²SCAN relaxation (3 atoms, 7×7×7 k-mesh, 4 steps): 2 s on 4 vCPUs (Intel Xeon 6975P-C).", "PBE0 relaxation (3 atoms, 5×5×5 k-mesh, 3 steps): 6 s on 16 vCPUs (Intel Xeon).", "r²SCAN single point with band energies, 4 runs (3 atoms, 7×7×7 k-mesh): from 1 s (bands at 17 k-points) to 2 s (bands at 72 k-points) on 4 vCPUs (Intel Xeon), summing to 5 s.", "PBE0 single point (3 atoms, 6×6×6 k-mesh): 3 s on 16 vCPUs (Intel Xeon).", "PBE0 single point with band energies (3 atoms, 6×6×6 k-mesh, bands at 1 k-point): 3 s on 16 vCPUs (Intel Xeon).", "Together these used 4.1 vCPU-minutes."]}}